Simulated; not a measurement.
{"formula": "Sc2AlSi", "space_group": "Amm2", "property": "orbital make-up of the electronic states", "method": {"name": "r²SCAN, with Löwdin's projections of the states", "program": "our DFT code", "known_error": "In our tests on 61 crystals, our DFT code and VASP agreed within 0.05 eV on a centre and 1 point on a share nine times in ten, but another choice of orbitals often changes a share by 10 to 60% of itself, and typically moves a centre by 0.1 eV, or by 0.3 for an early metal's d and 0.7 for a metal's p."}, "notes": ["Our DFT code projects the states on free atoms' orbitals, made orthogonal by Löwdin's method, and our own script averages over energy, so counts and shares are approximate.", "A shell's centre is the mean energy of the middle 80% of its filled states, over all its element's atoms, and its marks are the means around their 10% and 90% points. Its count includes its share of the bonds, so a formally empty shell has one too.", "Energies are from the Fermi level, and states are counted down to −17 eV. A shell may have gaps between its marks, so its centre is a mean and needn't be a level. Weight in a distant band can pull a mark far out, and the centre too.", "Densities of states are of both spins, and are converged to about 5%, except beside narrow peaks and in dips. Those at the Fermi level are averaged over about 0.1 eV, so beside a steep edge they take in its tail.", "The rest of the states lies in shells that aren't named, such as most elements' outer s, or in no orbital, as between the atoms. Most metals' empty p shells aren't projected on, so their neighbours' counts and shares take in part of that weight.", "The d shell of Sc is wide enough to take in part of the neighbours' states, so its weight in the filled states and at the Fermi level can be too high."], "values": {"filled_shells": {"Sc 3d": {"electrons_per_atom": 1.9, "centre_eV": -1.48, "lower_mark_eV": -4.8, "upper_mark_eV": -0.2}, "Al 3p": {"electrons_per_atom": 2.5, "centre_eV": -2.54, "lower_mark_eV": -7.2, "upper_mark_eV": -0.7}, "Si 3p": {"electrons_per_atom": 3.3, "centre_eV": -2.72, "lower_mark_eV": -5.3, "upper_mark_eV": -1.2}}, "states_at_the_fermi_level_per_eV_per_atom": 0.58, "mean_states_per_eV_per_atom_in_ranges_from_the_fermi_level": {"−1.5 to 0 eV": 0.64, "−0.3 to 0 eV": 0.64, "0 to 0.3 eV": 0.57, "0 to 1.5 eV": 0.56}, "shares_at_the_fermi_level_percent": {"Sc 3d": 75, "Al 3p": 12, "Si 3p": 6, "the rest": 7}, "states_at_the_fermi_level_per_eV_per_atom_of_its_element": {"Sc 3d": 0.88, "Al 3p": 0.27, "Si 3p": 0.13}}, "structure": {"cell": {"a": 3.813, "b": 4.044, "c": 10.168}, "sites": [["Sc", "2a", 0, 0, 0], ["Sc", "2b", 0.5, 0, 0.2789], ["Al", "2a", 0, 0, 0.7159], ["Si", "2b", 0.5, 0, 0.5583]], "relaxed_in": "r²SCAN", "starting_structure": "a calculated one from the Alexandria database"}, "ground_state": {"method": "r²SCAN", "program": "our DFT code", "energy_above_hull_meV_per_atom": 55, "magnetic_order": "none"}, "notes_on_the_results": {"notes": ["Within 1.5 eV of the Fermi level the density of states, per eV and atom and averaged over about 0.1 eV, is highest (1.08) at the lower end of that range. Within 1.5 eV of the Fermi level it is lowest (0.36) at −0.80 eV."]}, "run_times": {"this_property": ["Our DFT code, r²SCAN single point with density of states (4 atoms, 900 k-points, 5,508-point k-mesh for the density of states): 18 s on 16 vCPUs (AMD EPYC)."]}}